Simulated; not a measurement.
{"formula": "Sc2TaNbGe2", "space_group": "P-4m2", "property": "relaxed structure and formation energy", "method": {"name": "r²SCAN", "program": "our DFT code", "known_error": "On alloys and other crystals with few anions or none in our tests, it missed measured formation enthalpies by 0.05 eV per atom and volumes by 1.5% on average. Its competing phases and elements may have used any of our builds. Put on one zero, their energies agreed within 0.13 meV per atom in nine of ten, but about one magnetic run in fifty ended in another state."}, "notes": ["A learned potential took the relaxation's first steps, and DFT finished it. No distortion of lower symmetry was looked for, except any that an order of spins or orbitals brings, so the crystal may be unstable against one.", "The values with spin–orbit coupling rest on a further run, with no atom moved and the spins started along c. All the others leave it out.", "The hull is built from a list of measured and predicted phases of these elements, in the same method. Most of those were relaxed by a learned potential and then loosely by DFT, which in a few left the potential's cell as it was.", "In our tests the cohesive energies of 22 transition metals missed by 0.4 eV per atom on average, and a compound carries its elements' errors in proportion.", "The states at the Fermi level are averaged over about 0.1 eV.", "Our list of phases has no other structure of this formula, so none was compared.", "r²SCAN can give a metal moments that are too large, or that the real one lacks, and can choose the wrong order."], "values": {"formation_energy_eV_per_atom": -0.695, "energy_above_hull_meV_per_atom": 0, "cohesive_energy_eV_per_atom": 5.73, "band_gap_eV": 0.0, "states_at_fermi_level_per_eV_per_atom": 0.43, "unenhanced_sommerfeld_coefficient_mJ_per_K2_per_mol_of_atoms": 1.02, "density_g_per_cm3": 7.42, "volume_Å3_per_atom": 18.98, "magnetic_order": "ferromagnetic", "kind_of_order_is_decided_in_this_method": true, "net_moment_μB_per_formula_unit": 1.19, "formation_energy_with_spin_orbit_eV_per_atom": -0.694, "band_gap_with_spin_orbit_eV": 0.0, "states_at_fermi_level_with_spin_orbit_per_eV_per_atom": 0.45, "dimensions_of_bonding": 3, "is_polar": false, "nearest_neighbours_Å": {"Ta–Ge": 2.77, "Ta–Nb": 2.77, "Sc–Ge": 2.85}, "neighbours": {"Sc": "5 Ge (4 at 2.85 and 1 at 2.86 Å), 2 Ta at 3.27 Å, 2 Nb at 3.27 Å and 4 Sc at 3.53 Å", "Ta": "4 Nb at 2.77 Å, 4 Ge at 2.77 Å and 4 Sc at 3.27 Å [distorted cuboctahedron]", "Nb": "4 Ta at 2.77 Å, 4 Ge at 2.77 Å and 4 Sc at 3.27 Å [distorted cuboctahedron]", "Ge": "2 Ta at 2.77 Å, 2 Nb at 2.77 Å and 5 Sc (4 at 2.85 and 1 at 2.86 Å)"}, "shortest_distances_of_other_pairs_Å": {"Ta–Ta": 3.91, "Nb–Nb": 3.91, "Ge–Ge": 3.91}, "lowest_mixture_of_other_formulas": [{"formula": "ScNbGe", "space_group": "P4/nmm", "share_of_atoms": 0.5, "formation_energy_eV_per_atom": -0.723, "structure_is_from": "OQMD"}, {"formula": "ScTaGe", "space_group": "P4/nmm", "share_of_atoms": 0.5, "formation_energy_eV_per_atom": -0.667, "structure_is_from": "OQMD"}], "energy_above_that_mixture_meV_per_atom": 0}, "structure": {"cell": {"a": 3.912, "c": 7.44}, "sites": [["Sc", "2g", 0, 0.5, 0.3524], ["Ta", "1a", 0, 0, 0], ["Nb", "1b", 0.5, 0.5, 0], ["Ge", "2g", 0, 0.5, 0.7369]], "relaxed_in": "r²SCAN", "before_relaxation": {"source": "a calculated one from the Open Quantum Materials Database", "space_group": "P-4m2", "cell": {"a": 3.937, "c": 7.415}, "sites": [["Sc", "2g", 0, 0.5, 0.3498], ["Ta", "1a", 0, 0, 0], ["Nb", "1b", 0.5, 0.5, 0], ["Ge", "2g", 0, 0.5, 0.7332]]}}, "repeats": [{"of": "relaxation and ground state", "report": ["VASP relaxed Sc₂TaNbGe₂ again in r²SCAN, from our DFT code's structure but with its own starting spins, with VASP's own PAW files and energies of the elements. Our DFT code's values are in brackets.", "It has space group P-4m2, with a = 3.910 Å (3.912 Å), c = 7.445 Å (7.440 Å), and no atom shifted by more than 0.004 Å within the cell.", "Formation energy: −0.696 eV per atom (−0.695).", "Volume: 18.97 Å³ per atom (18.98).", "Gap: 0.00 eV (0.00).", "Net moment: 1.27 μB per formula unit (1.19).", "Largest site moment: 0.27 μB (0.26).", "Magnetism: undecided, since the lowest states are too close to rank with confidence. One has opposed spins and no net moment, and the results here are for another, which is ferromagnetic, with a net moment of 1.27 μB per formula unit (μ₀M = 0.130 T). The moments within atomic spheres, whose radii are about 0.4 of each atom's shortest bond and so grow with it, are Sc 0.27, Ta 0.08, Nb 0.10 μB.", "This is the lowest state found from nine collinear starts. On the structure relaxed from parallel spins, rougher runs with fewer k-points give the states these energies in meV per Sc, by the share of Sc–Sc pairs that are opposed: parallel, 0; all at 5.92 Å and none at 6.57 Å, +3.8; all at 5.92 Å and half at 6.57 Å (0.2 μB on only half of the Sc), +15.1; no moments, +36. With each relaxed and with the full k-points, the best other state lies 3.9 meV per Sc higher."], "run_times": {"this_calculation": ["The learned potential PET-OMat, finite-difference Hessian to precondition DFT's relaxation, 4 runs: from 11 s (6 atoms) to 11 s (12 atoms) on 4 vCPUs (AMD EPYC), summing to 44 s."]}}], "notes_on_the_results": {"notes": ["The formation energy is relative to hcp Sc (ferromagnetic in r²SCAN, unlike the real metal; the moments lower that metal by about 40 meV per Sc atom), bcc Ta, bcc Nb and diamond Ge.", "The relaxed crystal is itself among the listed phases, one from OQMD."]}, "run_times": {"relaxation_and_ground_state": ["The learned potential PET-MAD, first guess at the structure, which DFT may not use (6 atoms): 13 s on 4 vCPUs (Intel Xeon).", "Our DFT code, r²SCAN single point, 11 runs: from 8 s (6 atoms, 72 k-points, spin-polarised) to 46 s (12 atoms, 196 k-points, spin-polarised, light settings) on 4 vCPUs (AMD EPYC), summing to 4.0 min.", "Our DFT code, r²SCAN single point, 5 runs (spin-polarised): from 22 s (12 atoms, 392 k-points) to 50 s (24 atoms, 96 k-points, light settings) on 16 vCPUs (AMD EPYC), summing to 2.8 min.", "Our DFT code, r²SCAN relaxation, 2 runs (6 atoms, spin-polarised): 14 s (384 k-points, 6 steps) and 15 s (810 k-points, 4 steps) on 16 vCPUs (AMD EPYC).", "Our DFT code, r²SCAN single point with band energies (6 atoms, 784 k-points, bands at 175 k-points, spin-polarised): 12 s on 16 vCPUs (AMD EPYC).", "Our DFT code, r²SCAN single point with density of states (6 atoms, 216 k-points, 1,728-point k-mesh for the density of states, spin-polarised): 13 s on 16 vCPUs (AMD EPYC).", "Our DFT code, r²SCAN+SOC single point with density of states (6 atoms, 216 k-points, 1,728-point k-mesh for the density of states): 29 s on 16 vCPUs (AMD EPYC).", "Together these used 84 vCPU-minutes."]}}